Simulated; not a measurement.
{"series": "NiCp(NO)* (Cp is cyclopentadienyl, C5H5), on the clean faces of conductors", "what_changes": "the face", "about": "These values are gathered from the members' own records, and the series may have further members that aren't given here. A pair of members is compared in the methods that have both. The methods disagree on it if two put it in opposite orders, each by more than any stated margin, and it's otherwise too close to tell if one is within that margin. Signs are counted likewise. A percentage is null where the mean size is within the margin. Agreement between methods doesn't show that they're right.", "quantities": [{"quantity": "the energy of NiCp(NO)(g) → NiCp(NO)*, in eV", "methods_and_checks": ["Plane-wave PAW DFT. rev-vdW-DF2 made the structures and vibrations, from starts that learned potentials proposed, and r²SCAN+rVV10, optB88-vdW and RPBE are single points on those structures. optB88-vdW is close kin to rev-vdW-DF2, so their agreement shows little, and RPBE has no dispersion, so it binds large fragments too weakly. A star marks what is adsorbed. Each fragment is alone in its cell on a clean face, where a film that grows is crowded and rough. Energies are electronic, with no zero-point energy unless they say so. Against 9 binding energies of H, O and small molecules on Ru, Rh and Ir, derived from measurements, the mean absolute error was 0.33 eV (29% of the mean size) in rev-vdW-DF2, 0.49 (43%) in r²SCAN+rVV10, 0.33 (29%) in optB88-vdW and 0.29 (25%) in RPBE. In rev-vdW-DF2, all of them were too strong. RPBE's error is mostly that of NH₃ and two alkanes, which it binds too weakly or not at all. In rev-vdW-DF2, 7 differences between them of over 0.2 eV (0.61 on average) were 25% off, and 100% had the right sign. So rev-vdW-DF2 missed our pass mark (0.2 eV and 25%, with differences under 50% off and 85% right in sign). Trends between faces are barely tested. No measured case had a halogen, a precursor or a large ligand, or was on Mo or a compound. In all 26 whole reactions that were checked against tabulated enthalpies (of metal halides, carbonyls and RuO₄), all four methods put the way from the gaseous precursor to the film too far uphill, by a mean 1.6 to 1.9 eV a molecule (47% to 57% of the mean size). Their spread doesn't show this error, and how it's shared among the steps is unknown."], "members": [{"member": "Ni(111)", "rev-vdW-DF2": -2.17, "r²SCAN+rVV10": -2.57, "optB88-vdW": -2.23, "RPBE": -0.56}, {"member": "NiAl(100)", "note": "It has a ring that lies on the slab, and holds its Ni by only one carbon, so it's well on the way to splitting.", "rev-vdW-DF2": -3.82, "r²SCAN+rVV10": -4.2, "optB88-vdW": -4.04, "RPBE": -2.11}, {"member": "NiAl(110)", "rev-vdW-DF2": -2.1, "r²SCAN+rVV10": -2.5, "optB88-vdW": -2.23, "RPBE": -0.57}, {"member": "NiSi(010)", "rev-vdW-DF2": -2.83, "r²SCAN+rVV10": -3.32, "optB88-vdW": -2.93, "RPBE": -1.33}, {"member": "NiSi(111)", "rev-vdW-DF2": -2.77, "r²SCAN+rVV10": -3.27, "optB88-vdW": -2.86, "RPBE": -1.33}, {"member": "NiSi₂(111)", "rev-vdW-DF2": -1.54, "r²SCAN+rVV10": -1.83, "optB88-vdW": -1.71, "RPBE": -0.19}, {"member": "Ni₂Al₃(10-11)", "note": "In DFT 1 of its 5 starts didn't stay whole, and the lowest of those became NiCpN* + O*, so this minimum may be a high and short-lived one, whose energy is no guide to how strongly the face binds it.", "rev-vdW-DF2": -3.24, "r²SCAN+rVV10": -3.61, "optB88-vdW": -3.47, "RPBE": -1.9}, {"member": "δ-Ni₂Si(100)", "note": "It has a ring that lies on the slab, and holds its Ni by only one carbon, so it's well on the way to splitting.", "rev-vdW-DF2": -2.93, "r²SCAN+rVV10": -3.27, "optB88-vdW": -2.87, "RPBE": -1.34}], "agreement": {"margin": 0.05, "all methods but RPBE": {"on_each_member's_sign": {"agree": 8, "disagree": 0}, "on_each_pair's_order": {"agree": 24, "disagree": 1, "too_close_to_tell": 3}}, "all methods": {"on_each_member's_sign": {"agree": 8, "disagree": 0}, "on_each_pair's_order": {"agree": 24, "disagree": 1, "too_close_to_tell": 3}}, "r²SCAN+rVV10 against rev-vdW-DF2": {"on_each_member's_sign": {"agree": 8, "disagree": 0}, "on_each_pair's_order": {"agree": 25, "disagree": 0, "too_close_to_tell": 3}, "mean_difference": -0.396, "mean_absolute_difference_as_percent_of_the_mean_size": 14.8, "mean_absolute_difference_in_changes_between_members_as_percent_of_their_mean_size": 9.7}, "optB88-vdW against rev-vdW-DF2": {"on_each_member's_sign": {"agree": 8, "disagree": 0}, "on_each_pair's_order": {"agree": 25, "disagree": 1, "too_close_to_tell": 2}, "mean_difference": -0.117, "mean_absolute_difference_as_percent_of_the_mean_size": 5.0, "mean_absolute_difference_in_changes_between_members_as_percent_of_their_mean_size": 12.9}, "RPBE against rev-vdW-DF2": {"on_each_member's_sign": {"agree": 8, "disagree": 0}, "on_each_pair's_order": {"agree": 24, "disagree": 0, "too_close_to_tell": 4}, "mean_difference": 1.51, "mean_absolute_difference_as_percent_of_the_mean_size": 56.4, "mean_absolute_difference_in_changes_between_members_as_percent_of_their_mean_size": 18.2}}}]}